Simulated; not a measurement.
{"formula": "HfZr2Ni2Pd2As4", "space_group": "Pm", "property": "relaxed structure and formation energy", "method": {"name": "r²SCAN", "program": "dft", "known_error": "On compounds other than oxides and halides in our tests, it missed measured formation enthalpies by 0.06 eV per atom and volumes by 1.6% on average. Its competing phases and elements may have used any of our builds. Put on one zero, their energies agreed within 0.13 meV per atom in nine of ten, but about one magnetic run in fifty ended in another state."}, "notes": ["A learned potential took the relaxation's first steps, and DFT finished it. No distortion of lower symmetry was looked for, except any that an order of spins or orbitals brings, so the crystal may be unstable against one.", "The values with spin–orbit coupling rest on a further run, with no atom moved. All the others leave it out.", "The hull is built from a list of measured and predicted phases of these elements, in the same method. Most of those were relaxed by a learned potential and then loosely by DFT, which in a few left the potential's cell as it was.", "In our tests the cohesive energies of 22 transition metals missed by 0.4 eV per atom on average, and a compound carries its elements' errors in proportion.", "The states at the Fermi level are averaged over about 0.1 eV.", "A label such as Zr1 counts that element's sites, in the structure's order.", "The formation energy is relative to hcp Hf, ω-Zr (lower in r²SCAN than its usual form), ferromagnetic fcc Ni, fcc Pd (ferromagnetic in r²SCAN, unlike the real metal; the moments lower that metal by about 10 meV per Pd atom) and black As (not its usual form).", "Our list of phases has no other structure of this formula, so none was compared."], "structure": {"cell": {"a": 6.566, "b": 3.869, "c": 7.393, "beta": 91.06}, "sites": [["Hf", "1a", 0, 0, 0], ["Zr", "1a", 0.4877, 0, 0.8698], ["Zr", "1b", 0.5552, 0.5, 0.4827], ["Ni", "1a", 0.4011, 0, 0.232], ["Ni", "1b", 0.6443, 0.5, 0.121], ["Pd", "1a", 0.8811, 0, 0.6101], ["Pd", "1b", 0.178, 0.5, 0.7395], ["As", "1a", 0.271, 0, 0.5333], ["As", "1a", 0.775, 0, 0.2843], ["As", "1b", 0.2742, 0.5, 0.086], ["As", "1b", 0.7748, 0.5, 0.8178]], "relaxed_in": "r²SCAN", "before_relaxation": {"source": "a calculated one from the Open Quantum Materials Database", "space_group": "Pm", "cell": {"a": 6.581, "b": 3.891, "c": 7.467, "beta": 90.83}, "sites": [["Hf", "1a", 0, 0, 0], ["Zr", "1a", 0.4879, 0, 0.8688], ["Zr", "1b", 0.5555, 0.5, 0.4855], ["Ni", "1a", 0.4024, 0, 0.2334], ["Ni", "1b", 0.6493, 0.5, 0.122], ["Pd", "1a", 0.8806, 0, 0.6119], ["Pd", "1b", 0.1766, 0.5, 0.7397], ["As", "1a", 0.2693, 0, 0.5339], ["As", "1a", 0.7786, 0, 0.2871], ["As", "1b", 0.2752, 0.5, 0.0861], ["As", "1b", 0.7757, 0.5, 0.8183]]}}, "values": {"formation_energy_eV_per_atom": -0.875, "energy_above_hull_meV_per_atom": 17, "cohesive_energy_eV_per_atom": 5.12, "band_gap_eV": 0.0, "states_at_fermi_level_per_eV_per_atom": 0.13, "unenhanced_sommerfeld_coefficient_mJ_per_K2_per_mol_of_atoms": 0.31, "density_g_per_cm3": 8.76, "volume_Å3_per_atom": 17.07, "magnetic_order": "none", "formation_energy_with_spin_orbit_eV_per_atom": -0.873, "band_gap_with_spin_orbit_eV": 0.0, "states_at_fermi_level_with_spin_orbit_per_eV_per_atom": 0.13, "dimensions_of_bonding": 3, "is_polar": true, "nearest_neighbours_Å": {"Ni–As": 2.36, "Pd–As": 2.5, "Hf–As": 2.59, "Zr–As": 2.72}, "neighbours": {"Hf": "5 As (1 at 2.59, 2 at 2.71 and 2 at 2.77 Å), 3 Pd (1 at 2.97 and 2 at 2.98 Å), 3 Ni (1 at 3.12 and 2 at 3.17 Å) and 2 Zr at 3.36 and 3.48 Å", "Zr1": "5 As (2 at 2.73, 1 at 2.84 and 2 at 2.89 Å), 3 Ni (1 at 2.75 and 2 at 2.86 Å), 3 Pd (2 at 2.96 and 1 at 3.25 Å), 2 Hf at 3.36 and 3.48 Å and 2 Zr at 3.49 Å [1 more As at 3.57 Å]", "Zr2": "5 As (2 at 2.72 and 3 at 2.84 Å), 3 Ni (1 at 2.75 and 2 at 2.85 Å), 3 Pd (2 at 3.02 and 1 at 3.15 Å) and 2 Zr at 3.49 Å [1 more As at 3.44 Å]", "Ni1": "4 As (2 at 2.36, 1 at 2.40 and 1 at 2.48 Å), 2 Ni at 2.65 Å, 3 Zr (1 at 2.75 and 2 at 2.85 Å) and 1 Hf at 3.12 Å [NiAs₄ tetrahedron, angles 103 to 114°]", "Ni2": "4 As (1 at 2.41, 2 at 2.43 and 1 at 2.44 Å), 2 Ni at 2.65 Å, 3 Zr (1 at 2.75 and 2 at 2.86 Å) and 2 Hf at 3.17 Å [NiAs₄ tetrahedron, angles 106 to 113°]", "Pd1": "4 As (1 at 2.50, 2 at 2.57 and 1 at 2.63 Å), 2 Pd at 2.90 Å, 1 Hf at 2.97 Å and 3 Zr (2 at 3.02 and 1 at 3.25 Å) [PdAs₄ tetrahedron, angles 93 to 120°]", "Pd2": "4 As (2 at 2.54, 1 at 2.63 and 1 at 2.72 Å), 2 Pd at 2.90 Å, 3 Zr (2 at 2.96 and 1 at 3.15 Å) and 2 Hf at 2.98 Å", "As1": "1 Ni at 2.40 Å, 3 Pd (2 at 2.54 and 1 at 2.63 Å) and 3 Zr (2 at 2.72 and 1 at 2.84 Å)", "As2": "3 Ni (2 at 2.43 and 1 at 2.48 Å), 1 Pd at 2.50 Å, 1 Hf at 2.59 Å and 2 Zr at 2.84 Å", "As3": "3 Ni (2 at 2.36 and 1 at 2.44 Å), 1 Pd at 2.63 Å, 2 Hf at 2.71 Å and 2 Zr at 2.89 Å", "As4": "1 Ni at 2.41 Å, 3 Pd (2 at 2.57 and 1 at 2.72 Å), 3 Zr (2 at 2.73 and 1 at 2.84 Å) and 2 Hf at 2.77 Å"}, "shortest_distances_of_other_pairs_Å": {"Hf–Hf": 3.87}, "lowest_mixture_of_other_formulas": [{"formula": "Zr2Ni3As3", "space_group": "Pnma", "share_of_atoms": 0.485, "formation_energy_eV_per_atom": -0.861, "structure_is_from": "OQMD"}, {"formula": "Hf3Pd4As4", "space_group": "Pm", "share_of_atoms": 0.302, "formation_energy_eV_per_atom": -0.847, "structure_is_from": "OQMD"}, {"formula": "Zr3Pd4As4", "space_group": "Pm", "share_of_atoms": 0.127, "formation_energy_eV_per_atom": -0.934, "structure_is_from": "OQMD"}, {"formula": "ZrAs", "space_group": "P6_3/mmc", "share_of_atoms": 0.052, "formation_energy_eV_per_atom": -1.332, "structure_is_from": "the Materials Project"}, {"formula": "HfPd3", "space_group": "P6_3/mmc", "share_of_atoms": 0.035, "formation_energy_eV_per_atom": -0.881, "structure_is_from": "the Materials Project"}], "energy_above_that_mixture_meV_per_atom": 17}, "notes_on_the_results": {"notes": ["Through its 5 As, Hf shares edges with 2 Hf, 2 Zr, 3 Ni and 3 Pd, and corners with 8 Zr, 5 Ni and 3 Pd. Through its 5 As, Zr1 shares edges with 2 Hf, 4 Zr, 3 Ni and 3 Pd, and corners with 4 Hf, 3 Ni and 5 Pd. Through its 5 As, Zr2 shares edges with 4 Zr, 3 Ni and 3 Pd, and corners with 4 Hf, 3 Ni and 5 Pd. Through its 4 As, Ni1 shares edges with 1 Hf, 3 Zr and 2 Ni, and corners with 3 Hf, 3 Zr, 2 Ni (Ni–As–Ni 110°) and 6 Pd. Through its 4 As, Ni2 shares edges with 2 Hf, 3 Zr and 2 Ni, and corners with 2 Hf, 3 Zr, 2 Ni (Ni–As–Ni 106°) and 6 Pd. Through its 4 As, Pd1 shares edges with 1 Hf, 3 Zr and 2 Pd, and corners with 3 Hf, 5 Zr, 6 Ni and 2 Pd (Pd–As–Pd 97°). Through its 4 As, Pd2 shares edges with 2 Hf, 3 Zr and 2 Pd, and corners with 5 Zr, 6 Ni and 2 Pd (Pd–As–Pd 99°).", "No lower state came from starting with parallel spins.", "It has no gap, as the valence and conduction bands overlap, by at least 0.28 eV.", "With spin–orbit coupling it has no gap, as the valence and conduction bands overlap by at least 0.27 eV. Without it there is none, as they overlap by at least 0.28 eV. The two overlaps come from different k-points, so a change in them needn't all be the coupling's."]}, "run_times": {"relaxation_and_ground_state": ["The learned potential PET-OMat, first guess at the structure, which DFT may not use (11 atoms): 12 s on 4 vCPUs (AMD EPYC).", "r²SCAN single point, 2 runs (11 atoms): 45 s (168 k-points, light settings) and 51 s (54 k-points, spin-polarised) on 4 vCPUs (Intel Xeon).", "r²SCAN single point, 3 runs (11 atoms): from 16 s (168 k-points, spin-polarised, light settings) to 31 s (480 k-points) on 16 vCPUs (Intel Xeon), summing to 69 s.", "r²SCAN relaxation (11 atoms, 210 k-points, 6 steps): 21 s on 16 vCPUs (Intel Xeon).", "r²SCAN single point with band energies, 3 runs (11 atoms, 240 k-points): from 25 s (bands at 30 k-points) to 78 s (bands at 1,081 k-points) on 16 vCPUs (Intel Xeon), summing to 2.6 min.", "r²SCAN single point with band energies (11 atoms, 240 k-points, bands at 15 k-points): 80 s on 4 vCPUs (Intel Xeon).", "r²SCAN single point with density of states (11 atoms, 96 k-points, 768-point k-mesh for the density of states): 30 s on 16 vCPUs (Intel Xeon).", "r²SCAN+SOC single point with density of states (11 atoms, 96 k-points, 768-point k-mesh for the density of states): 81 s on 16 vCPUs (Intel Xeon).", "r²SCAN+SOC single point with band energies (11 atoms, 96 k-points, bands at 15 k-points): 34 s on 16 vCPUs (Intel Xeon).", "Together these used 1.9 vCPU-hours."]}}